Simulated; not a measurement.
{"formula": "Mg3Ag2Zn", "space_group": "Cmmm", "property": "Bader charges", "method": {"name": "r²SCAN, with Bader's analysis of the density", "program": "our DFT code", "known_error": "In our tests on over 100 crystals, our DFT code's and VASP's mean charges of an element differed by 0.01 e in the median, and by about 0.3 e at most, in perchlorates, where our DFT code's match a calculation with all the electrons."}, "notes": ["A Bader charge is not an oxidation state: in a salt it's usually smaller, and in an alloy it also counts how the atoms share the space.", "Our own script averages the atoms' charges, and gives any maximum of the density on a bond between two like atoms of a non-metal or metalloid to those atoms.", "Electrons between the atoms, as in an electride, count as an atom's unless the density has a maximum there."], "structure": {"cell": {"a": 4.639, "b": 13.941, "c": 3.3}, "sites": [["Mg", "2a", 0, 0, 0], ["Mg", "4i", 0, 0.3341, 0], ["Ag", "4j", 0, 0.1664, 0.5], ["Zn", "2c", 0.5, 0, 0.5]], "relaxed_in": "r²SCAN", "starting_structure": "a calculated one from the Alexandria database"}, "values": {"mean_charges_e": {"Mg": 1.55, "Ag": -1.63, "Zn": -1.39}, "mean_basin_volumes_Å3": {"Mg": 6.3, "Ag": 30.1, "Zn": 27.5}}, "ground_state": {"method": "r²SCAN", "program": "our DFT code", "energy_above_hull_meV_per_atom": 19, "magnetic_order": "none"}, "run_times": {"this_property": ["Our DFT code, r²SCAN single point with Bader charges (6 atoms, 864 k-points): 18 s on 4 vCPUs (AMD EPYC)."]}}